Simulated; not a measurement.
{"formula": "CrSi2", "space_group": "P6_222", "property": "dielectric response", "method": {"name": "r²SCAN perturbation theory, at 0 K", "program": "dft", "known_error": "In our tests against measurements, in r²SCAN, electronic permittivities over 5, in transition metals' compounds, were typically 16% too high (12 crystals), and static ones over 40 were from 6 to 130% too high, the largest worst (8, mostly measured at room temperature)."}, "notes": ["In our tests on crystals that have gaps under 1.5 eV and no Pb or Bi, the electronic permittivity was up to 40% off.", "The indices and the reflectance, at normal incidence, hold well below the gap and above the vibrations, and the polarisability is by Clausius and Mossotti's relation. A single permittivity is a mean over directions, and the single index and the reflectance follow from the mean electronic permittivity. The principal indices are listed lowest first, and the birefringence is their spread.", "Tensors have x along a and y in the plane of a and b, and a Born tensor is that of the atom at its site's listed position, with a row for each direction of the field.", "The listed frequencies are harmonic, at Γ and transverse, with each degenerate set given once. Stability away from Γ wasn't calculated.", "The static permittivity is for a cell that keeps its shape, so it leaves out any part from a piezoelectric strain.", "The remaining notes are on the crystal's structure and ground state.", "A real form can lie above another if it is made at high pressure or temperature. DFT can also misrank two forms, as r²SCAN puts rutile above anatase, and hcp Co above bcc.", "r²SCAN puts the magnetic metals Cr, Fe and Co too low in energy beside many of their compounds, so one that has been made can seem unstable, most of all where that element is among its competing phases.", "In an intermetallic compound, boride, carbide or silicide of a transition metal, the gap in r²SCAN can be too wide as well as too narrow."], "caution": "The crystal's structure or ground state is in some doubt; see the notes after the results.", "values": {"static_permittivity": 53.9, "electronic_permittivity": 26.8, "ionic_permittivity": 27.1, "refractive_index": 5.18, "principal_refractive_indices": [4.875, 5.322, 5.322], "birefringence": 0.446, "reflectance_below_the_gap": 0.457, "electronic_polarisability_Å3_per_formula_unit": 7.43, "static_permittivity_tensor": [[56.5, 0, 0], [0, 56.5, 0], [0, 0, 48.6]], "electronic_permittivity_tensor": [[28.3, 0, 0], [0, 28.3, 0], [0, 0, 23.8]], "born_charges_e": [{"site": "Cr", "mean": -7.56, "tensor": [[-7.34, 0, 0], [0, -7.9, 0], [0, 0, -7.44]]}, {"site": "Si", "mean": 3.78, "tensor": [[3.96, 0, 0.8], [0, 3.65, 0], [0.87, 0, 3.72]]}], "infrared_active_frequencies_cm-1": [246, 273, 318, 323, 378, 410], "permittivity_that_each_adds": [1.14, 6.57, 5.94, 2.3, 8.81, 2.34], "other_optical_frequencies_cm-1": [209, 271, 321, 340, 347, 381, 427, 436, 440, 492], "highest_polar_longitudinal_frequency_cm-1": 512}, "measured": ["The measured highest Raman-active phonon that isn't an LO mode is 456 cm⁻¹, the highest Raman-active mode, at 295 K, by Raman spectroscopy, on a single crystal (Kusuno et al., arXiv:2602.17362, 2026).", "A measured frequency includes anharmonicity, which a harmonic one leaves out, and a mode that the measurement doesn't see can lie higher.", "Measured: electronic permittivity 28.1.", "Measured: highest zone-centre phonon 456 cm⁻¹ (single crystal, 295 K, circularly polarised Raman).", "Measured on CrSi2 (P6222): refractive index 2.702 (at 590.4 nm, polycrystalline film).", "Measured on CrSi2 (P6222): refractive index 5.3 (film, optical constants measured by Bost and Mahan)."], "structure": {"cell": {"a": 4.365, "c": 6.314}, "sites": [["Cr", "3c", 0.5, 0, 0], ["Si", "6i", 0.1661, 0.3322, 0]], "relaxed_in": "r²SCAN", "starting_structure": "a measured one from the Crystallography Open Database"}, "ground_state": {"method": "r²SCAN", "program": "dft", "energy_above_hull_meV_per_atom": 21, "magnetic_order": "none"}, "notes_on_the_results": {"notes": ["Of the 27.1 that the ions add to the mean permittivity, 8.81 comes from the vibration at 378 cm⁻¹ (kinetic energy 56% Si and 44% Cr), 6.57 from that at 273 cm⁻¹ (75% Si and 25% Cr) and 5.94 from that at 318 cm⁻¹ (61% Si and 39% Cr). The lowest vibration that adds 0.1 or more is at 246 cm⁻¹ (78% Si and 22% Cr), and adds 1.14. The polar vibrations' mean frequency, weighted by what each adds and taken over inverse squares, is 321 cm⁻¹.", "The lowest optical vibration's kinetic energy is 84% Si and 16% Cr, and the highest one's 95% Si.", "The remaining notes are on the crystal's structure and ground state.", "The crystal lies 21 meV per atom above another structure of this formula, one from the Materials Project in space group I4/mmm."]}, "run_times": {"this_property": ["r²SCAN DFPT Γ-point phonons, permittivity and Born charges with their ground state (9 atoms, 486 k-points, 600-point k-mesh for the field's response in a reduced basis): 4.7 min on 16 vCPUs (Intel Xeon)."]}}